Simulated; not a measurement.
{"formula": "SrCa5Te6", "space_group": "C2/m", "property": "lattice thermal conductivity", "of": {"temperature_K": 300}, "method": {"name": "the phonons' Boltzmann equation with three-phonon, four-phonon and isotope scattering, and wave-like tunnelling between branches, on forces from r²SCAN+rVV10", "program": "The DFT code, phono3py 4.13 and FourPhonon 1.3, with our own scripts for the force constants", "known_error": "In our test of r²SCAN near 300 K on 44 crystals that are bonded in three dimensions, it lay typically 13% above single crystals' measured values and 50% above polycrystals', and one in ten was off by a factor of 2."}, "notes": ["Sr and Ca are ordered here on sites with like surroundings, over which a real sample may mix them at random. The conductivity is the ordered model's. Scattering by disorder is left out, so the disordered alloy's may be several times lower, above all where it mixes unlike masses.", "The conductivity is a mean over directions, for the perfect lattice as it is at 0 K, whether or not that survives to this temperature.", "The force constants were fitted to the forces in 118 randomly displaced supercells, with Born charges found by perturbation theory with r²SCAN.", "The strongest bonds set the cubic forces' share, which says little of a loosely held atom.", "The carriers' medians are weighted by the heat that each mode carries, and that of the free path needn't be the product of the other two. These medians follow whichever modes still carry the heat, so more scattering can raise them.", "Branches are counted from the lowest at each wavevector.", "The phonons' mesh has 810 wavevectors, and a listed mode's share of the heat is that of all its equivalent wavevectors together. The modes nearest Γ also stand for the longer waves that the mesh misses, so their shares, and those of the lowest frequencies, depend on the mesh.", "Tunnelling between branches is in the conductivity, and is left out of the shares of the heat and of the medians.", "This cell is nearly made up of copies of a smaller one, whose branches it folds together, so tunnelling's share isn't settled. In our test, on structures that a learned potential relaxed and with its forces, practically pure MgO, Si and AlN in cells of 16 to 64 atoms got 11 to 25% less conductivity than in their own cells, and up to 22% of it counted as tunnelling, against under 1%.", "An element's sites are numbered in the order in which the structure lists them.", "Wavevectors q are in the reciprocal axes of the conventional cell. After ≡ comes the shortest equivalent one.", "The values leave out spin–orbit coupling.", "The remaining notes are on the crystal's structure and ground state.", "The gap in r²SCAN+rVV10 is typically 20 to 30% too narrow, by our tests.", "With spin–orbit coupling a gap in r²SCAN+rVV10 is usually too narrow, so it needn't be nearer the real one than the gap without."], "values": {"conductivity_W_per_m_K": 6.8, "conductivity_by_axis_W_per_m_K": {"a": 7.1, "b": 6.5, "c": 7.2}, "principal_conductivities_W_per_m_K": [6.5, 6.5, 7.5], "isotopically_pure_conductivity_W_per_m_K": 7.0, "conductivity_in_100_nm_grains_W_per_m_K": 3.9, "conductivity_by_axis_within_one_100_nm_grain_W_per_m_K": {"a": 4.1, "b": 3.6, "c": 4.2}, "frequency_below_which_heat_is_carried_in_100_nm_grains_cm-1": {"50%": 60, "90%": 96}, "percent_of_heat_by_the_lowest_three_branches_in_100_nm_grains": 50, "lattice_thermal_diffusivity_mm2_per_s": 5.6, "isochoric_heat_capacity_MJ_per_m3_K": 1.22, "heat_carriers": {"median_free_path_nm": 50, "median_speed_km_per_s": 2.0, "median_lifetime_ps": 24, "percent_of_heat_capacity_that_carries_half_the_heat": 2.1}, "frequency_below_which_heat_is_carried_cm-1": {"50%": 44, "90%": 85}, "percent_of_heat_by_frequency_cm-1": {"0 to 20": 22, "20 to 30": 9, "30 to 40": 13, "40 to 50": 13, "50 to 60": 11, "60 to 70": 11, "70 to 80": 8, "80 to 90": 5, "90 to 100": 4, "over 100": 4}, "percent_of_heat_by_branch": {"1": 36, "2": 16, "3": 17, "4": 4, "5": 4, "6": 4, "7 to 36": 20}, "modes_that_carry_the_most_heat": [{"branch": 1, "at": "q = (0, 1/5, 0)", "equivalent_wavevectors": 2, "frequency_cm-1": 10, "speed_km_per_s": 2.1, "lifetime_ps": 1200, "percent_of_heat": 3.9}, {"branch": 1, "at": "q = (1/9, 0, −1/9)", "equivalent_wavevectors": 2, "frequency_cm-1": 12, "speed_km_per_s": 2.0, "lifetime_ps": 900, "percent_of_heat": 2.7}, {"branch": 2, "at": "q = (1/9, 0, −1/9)", "equivalent_wavevectors": 2, "frequency_cm-1": 12, "speed_km_per_s": 2.0, "lifetime_ps": 900, "percent_of_heat": 2.7}, {"branch": 3, "at": "q = (0, 0, 1/9)", "equivalent_wavevectors": 2, "frequency_cm-1": 19, "speed_km_per_s": 3.8, "lifetime_ps": 240, "percent_of_heat": 2.5}, {"branch": 3, "at": "q = (1/9, 0, 0)", "equivalent_wavevectors": 2, "frequency_cm-1": 19, "speed_km_per_s": 3.8, "lifetime_ps": 210, "percent_of_heat": 2.2}, {"branch": 1, "at": "q = (1/9, 1/5, 0)", "equivalent_wavevectors": 4, "frequency_cm-1": 15, "speed_km_per_s": 2.1, "lifetime_ps": 300, "percent_of_heat": 1.6}, {"branch": 1, "at": "q = (0, 1/5, 1/9)", "equivalent_wavevectors": 4, "frequency_cm-1": 15, "speed_km_per_s": 2.1, "lifetime_ps": 280, "percent_of_heat": 1.6}, {"branch": 1, "at": "q = (1/9, 1/5, 1/9)", "equivalent_wavevectors": 4, "frequency_cm-1": 19, "speed_km_per_s": 1.9, "lifetime_ps": 410, "percent_of_heat": 1.5}], "heat_capacity_weighted_anharmonic_linewidth_percent_of_frequency": 1.3, "cubic_forces_at_classical_thermal_displacements_percent_of_harmonic": 20, "four_phonon_percent_of_heat_carrying_phonons_scattering": 9, "tunnelling_percent_of_conductivity": null}, "structure": {"cell": {"a": 7.842, "b": 13.582, "c": 7.838, "beta": 109.48}, "sites": [["Sr", "2a", 0, 0, 0], ["Ca", "2d", 0, 0.5, 0.5], ["Ca", "4g", 0, 0.3328, 0], ["Ca", "4h", 0, 0.165, 0.5], ["Te", "4i", 0.2559, 0, 0.746], ["Te", "8j", 0.2447, 0.3297, 0.7456]], "relaxed_in": "r²SCAN+rVV10", "starting_structure": "a calculated one from the Alexandria database"}, "ground_state": {"method": "r²SCAN+rVV10", "program": "dft", "energy_above_hull_meV_per_atom": 6, "magnetic_order": "none"}, "notes_on_the_results": {"notes": ["The direction of the lowest principal value lies 33° from the normal to b and c.", "The conductivity would be 11% higher without four-phonon scattering, and unchanged in the relaxation-time approximation.", "Our own correction for the longest sound waves, which phono3py's mesh samples poorly, gives 9% of the conductivity.", "The grains' walls are taken to scatter every phonon. The conductivity in grains includes 0.30 W/(m K) of tunnelling, which was calculated again with the walls' scattering added to the modes' widths. The values by axis within one grain include tunnelling.", "Tunnelling isn't calculated again for the mean values without four-phonon scattering and with one isotope of each element, but is held at 0.30 W/(m K).", "By the fitted force constants, the lowest optical mode at Γ is 72 cm⁻¹, with 71% of its kinetic energy on Te (40% on Te1 and 31% on Te2), 19% on Sr and 10% on Ca; and the lowest mode of the waves that double the cell, at the zone-boundary point q = (1, 0, 0) ≡ (0, 1, 0), is 46 cm⁻¹, with 69% of its kinetic energy on Te (49% on Te1 and 20% on Te2), 18% on Sr and 13% on Ca. A mode can be low because its atoms are heavy, so these shares needn't show which atom is held most loosely.", "A separate calculation of its harmonic spectrum, by frozen waves, found no imaginary mode at its own wavevectors."]}, "run_times": {"this_property": ["Drawing of randomly displaced supercells: 2 s on 4 vCPUs (AMD EPYC).", "r²SCAN+rVV10 single point, 122 runs: from 9 s (48 atoms, 6 k-points) to 42 s (60 atoms, 12 k-points) on 16 vCPUs (AMD EPYC), summing to 38 min.", "r²SCAN DFPT permittivity and Born charges with their ground state (12 atoms, 36 k-points, further k-points of its own for the field's response): 39 s on 16 vCPUs (AMD EPYC).", "phono3py and FourPhonon, phonon Boltzmann transport with three-phonon scattering and randomly sampled four-phonon processes, after a fit of force constants to given forces (12 atoms, 810 three-phonon q-points): 7.9 min on 16 vCPUs (AMD EPYC).", "Together these used 12 vCPU-hours."]}}